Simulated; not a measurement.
{"property": "capture of carriers at a defect's level", "host": "monoclinic ZrO₂", "formula": "ZrO2", "space_group": "P2_1/c", "defect": "Tc on a site of Zr", "symbol": "Tc_Zr", "level": "(+2/+1)", "series": ["Capture at the levels of Tc_Zr in monoclinic ZrO₂", "Capture at the (+2/+1) level of Tc_Zr in monoclinic ZrO₂, alone and with a neighbouring defect", "Capture at the (+2/+1) level of defects on a site of Zr in monoclinic ZrO₂", "Capture at the (+2/+1) level of Tc on a cation's site, in several hosts"], "method": "Every value is calculated by DFT, and not measured, in our plane-wave PAW DFT code. Each is under its method's name: the screened hybrid HSE06; DD-r²SCAN, which is r²SCAN with a share of 1/ε∞ = 0.206 of unscreened exact exchange; the middle-range hybrid HISS; or plain r²SCAN, whose gap is too narrow. The cell has 144 sites, on r²SCAN's lattice, with one mean-value k-point and smooth cutoffs centred on 510 eV (HSE06 and HISS) and 540 eV (DD-r²SCAN and r²SCAN). Each charge's start came from a search of many sites, shapes and spins in r²SCAN and HSE06. HSE06 relaxed those starts. To find two states that a downhill path joins, one charge's structure is then given the other charge and relaxed. Each method relaxed both states at those spins, and followed each along the line through the minima, with closed shells kept unpolarised. Lower electronic states were searched for at both minima's structures, and not at the other points. The points take a looser SCF tolerance than the default, which moved a test's energy by under 0.2 meV. Where the carrier leaves its orbital on the defect, the difference of the two curves is extended as a straight line. Levels have Kumagai and Oba's correction (Phys. Rev. B 89, 195205), and count from that method's own band edges. The ions beyond the cell are added, as a second vibration that a point charge displaces, to the relaxation energies, Huang–Rhys factors, light, barriers and cross-sections. Cross-sections follow Alkauskas, Yan and Van de Walle (Phys. Rev. B 90, 075202), on each method's anharmonic curves. All take HSE06's electron–phonon coupling with the bands within 26 meV of the edge, uncorrected for the cell's charge, and a point charge's Sommerfeld factor at HSE06's harmonic mean mass. That analysis is by our own code. There is no spin–orbit coupling, dispersion term, vibrational entropy or narrowing of the gap by vibrations.", "lab_check": {"result": "This kind missed most of the marks that were set before it was compared with measurements. Only its levels passed. The figures are HSE06's, mostly for Si, Ge and GaN, and no gate oxide or silicon nitride was checked.", "levels": "Passed in HSE06 and DD-r²SCAN, and missed in the other two. 55 of 57 were found, and missed by 0.13 eV on average (10% of the gap), and by up to 0.67. DD-r²SCAN's missed by 0.13, HISS's by 0.18 and r²SCAN's by 0.28. Differences within a host missed by 0.14 eV, which is 90% of their mean size, though those over 0.2 eV had the right sign in 93% of pairs. The only three in oxides (Ga₂O₃ and ZnO) were all about 0.4 eV too shallow (34 to 71% of their depth). HSE06's gaps of GaN and AlN are 8% too narrow, and the other hybrids' 5 to 16% too wide. Oxides' gaps may be further off.", "relaxation_energies": "Missed. 20 were too large by 0.17 eV on average (53% of the measured mean), as an offset and not a factor, and the other hybrids' were larger still. In GaN about 0.07 eV of that comes from how the measured ones are defined. Changes within a host were good to 28%, and those over 0.1 eV had the right sign in 96% of pairs. Ten phonon energies were 37% too low, largely as they leave out the ions beyond the cell.", "light": "Missed. All 16 energies were too low, by 0.45 eV on average (17%; DD-r²SCAN's missed by 12% and HISS's by 11%) and by up to 1.3 in ZnO, though changes over 0.2 eV within a host all had the right sign. Ten widths in GaN were within 11% on average, but their order was unreliable.", "cross_sections": "Missed badly. 30 of 44 got a value. The 16 that release under three times their relaxation energy were off by a median factor of 10, and by up to 10⁵. The other 14 were off by a median factor of about 6,000, and by up to 10¹⁰ or more, nearly all too low, as were all 7 at attractive centres.", "barriers": "Missed. The cross-sections' own had a value for only 11, which missed by 0.02 eV on average, or as much as their size. Of the 16 classical barriers on the curves, 8 were under 0.1 eV, and the rest were 0.12 to 2.3 eV. So a high barrier or a small cross-section here doesn't show that the real capture is slow."}, "known_error": "A random sample, of 69 levels of 25 defects, was repeated in HSE06 in a cell about twice as large, at one k-point. In gaps over 2 eV the levels moved by 0.3% of the gap on average, the relaxation energies by 1.5% of their mean and the barriers by 5% of theirs. In narrower gaps those were 1.3%, 7% and 27%, the last mostly in a few cases. Cross-sections typically moved under twofold, but at worst by over 10⁵ (in Ge). By the later, fuller set of those repeats, about one in nine distances between the minima, and one in seven Huang–Rhys factors, moved by 10% or more. Searching 26 crossings in all coordinates changed their barriers by about 20% of their mean, and lowered 5 by over 0.1 eV. In a small cell, VASP's HSE06 repeated 172 sums of the two relaxation energies to 0.3% of their mean in the wider gaps, and to 0.5% in the narrower. In one more it ended in another electronic state, and was 55% higher. A barrier that rests on an extended curve is rough. Searching 47 defects again, with three times the random moves, found a state that was over 0.1 eV lower at 5 of their 154 stable charges (3%), all in oxides.", "definitions": "Q is the mass-weighted distance along the straight line from the higher charge's minimum (x = 0) to the lower's (x = 1). A charge's relaxation energy is its energy at the other's structure above its own minimum. Its phonon energy is from the cell's curvature along Q about that minimum, and its Huang–Rhys factor counts the phonons in its relaxation. A barrier on the curves is the least classical energy at which the two states meet, with the carrier at its band's edge. Tunnelling or a crossing off the line can make a real activation energy far lower, and a repulsive centre's field adds to it. Marcus's is (released − λ)²/4λ, for the mean relaxation energy λ, where the two are within twofold. A capture is inverted if it releases more than the final charge's relaxation energy. Light's energies are vertical ones, between the level and that band's edge. They're given where they lie in the gap and both charges keep the carrier on the defect, and don't show that it glows. A width is at half height, for a Gaussian. It takes one vibration along the line for all those in the cell, and so is narrower than they would give wherever soft and stiff ones both take part. A cross-section is for direct capture by many phonons alone, into one final structure, and is the coefficient over √(3kT/m), with the density-of-states mass. It leaves out capture through excited or hydrogen-like states, other vibrations, Auger capture and light, so a real one can be far larger. The carrier is taken to be in its band, though many oxides trap holes by themselves. A host's atom between the sites, with an empty site beside it, has sometimes just swung aside by about 1 Å, with its bonds whole. A small v is a vacancy.", "notes_with_values_in_HSE06_unless_they_name_another_method": ["In this host HSE06 traps a hole with no defect, about 0.18 eV from its band's edge. So a defect binds one only by as much as its level is deeper than that."], "band_gap_eV": {"HSE06": 5.29, "DD-r²SCAN": 6.01, "HISS": 6.14, "r²SCAN": 4.15}, "level_above_valence_band_eV": {"HSE06": 1.21, "DD-r²SCAN": 1.39, "HISS": 1.33, "r²SCAN": 0.73}, "distance_between_the_minima_u½Å": {"HSE06": 2.14, "DD-r²SCAN": 2.11, "HISS": 2.2, "r²SCAN": 1.81}, "longest_move_of_an_atom_Å": {"HSE06": 0.13, "DD-r²SCAN": 0.13, "HISS": 0.14, "r²SCAN": 0.1}, "part_of_each_relaxation_energy_from_ions_beyond_the_cell_eV": 0.27, "states": [{"charge": 2, "net_spin_μB": 1, "relaxation_energy_eV": {"HSE06": 0.94, "DD-r²SCAN": 0.96, "HISS": 1.05, "r²SCAN": 0.78}, "phonon_energy_meV": {"HSE06": 37, "DD-r²SCAN": 38, "HISS": 39, "r²SCAN": 38}, "Huang_Rhys_factor": {"HSE06": 21.0, "DD-r²SCAN": 21.0, "HISS": 23.0, "r²SCAN": 17.0}}, {"charge": 1, "net_spin_μB": 2, "structure_in_HSE06": "One Tc lies on a 7-fold site of Zr, with 7 O at 1.92 to 2.17 Å.", "relaxation_energy_eV": {"HSE06": 1.03, "DD-r²SCAN": 1.04, "HISS": 1.14, "r²SCAN": 0.87}, "phonon_energy_meV": {"HSE06": 36, "DD-r²SCAN": 37, "HISS": 38, "r²SCAN": 39}, "Huang_Rhys_factor": {"HSE06": 24.0, "DD-r²SCAN": 24.0, "HISS": 26.0, "r²SCAN": 19.0}}], "electron_capture": {"reaction": "Tc_Zr(+2) + e⁻ → Tc_Zr(+1)", "centre": "attractive", "energy_released_eV": {"HSE06": 4.08, "DD-r²SCAN": 4.62, "HISS": 4.81, "r²SCAN": 3.42}, "barrier_rests_on_an_extended_curve_in": "HSE06, DD-r²SCAN and HISS", "barrier_on_the_curves_eV": {"DD-r²SCAN": "over 2.5", "HISS": "over 2.5"}, "Marcus's_barrier_eV": {"HSE06": 2.44, "DD-r²SCAN": "over 2.5", "HISS": "over 2.5", "r²SCAN": 2.02}, "emitted_light_eV": {"HSE06": 3.06, "DD-r²SCAN": 3.58, "HISS": 3.67, "r²SCAN": 2.55}, "its_width_at_0_K_eV": {"HSE06": 0.54, "DD-r²SCAN": 0.55, "HISS": 0.57, "r²SCAN": 0.52}, "absorbed_light_that_frees_the_carrier_eV": {"HSE06": 5.03, "DD-r²SCAN": 5.58, "HISS": 5.86}, "doubts_on_the_cross_section": "In HSE06 the capture releases over three times its relaxation energy, where one vibration gives far too little, and other routes usually take over. An attractive centre often captures much faster through its hydrogen-like states.", "direct_multiphonon_cross_section_at_300_K_cm²": {"HSE06": "under 1e-24", "DD-r²SCAN": "under 1e-24", "HISS": "under 1e-24", "r²SCAN": "under 1e-24"}, "in_HSE06": {"coupling_eV_per_u½Å": 0.0062, "coupling_taken_at": "Tc_Zr(+1)", "Sommerfeld_factor_at_300_K": 19.0}}, "hole_capture": {"reaction": "Tc_Zr(+1) + h⁺ → Tc_Zr(+2)", "centre": "repulsive", "energy_released_eV": {"HSE06": 1.21, "DD-r²SCAN": 1.39, "HISS": 1.33, "r²SCAN": 0.73}, "barrier_on_the_curves_eV": {"HSE06": 0.02, "DD-r²SCAN": 0.06, "HISS": 0.02, "r²SCAN": 0.0}, "Marcus's_barrier_eV": {"HSE06": 0.01, "DD-r²SCAN": 0.04, "HISS": 0.01, "r²SCAN": 0.0}, "emitted_light_eV": {"HSE06": 0.26, "DD-r²SCAN": 0.43, "HISS": 0.28}, "absorbed_light_that_frees_the_carrier_eV": {"HSE06": 2.23, "DD-r²SCAN": 2.43, "HISS": 2.46, "r²SCAN": 1.61}, "direct_multiphonon_cross_section_at_300_K_cm²": {"HSE06": 4.3e-18, "DD-r²SCAN": 1.8e-18, "HISS": 4.3e-18, "r²SCAN": 4.9e-18}, "its_range_among_the_hybrids_in_decades": 0.4, "in_HSE06": {"coupling_eV_per_u½Å": 0.01, "coupling_taken_at": "Tc_Zr(+2)", "Sommerfeld_factor_at_300_K": 0.0033, "coefficient_at_300_K_cm³_per_s": 2.8e-11, "cross_section_cm²": {"150 K": 7.2e-19, "450 K": 9.7e-18}, "its_activation_energy_near_300_K_eV": 0.06}}, "agreement_between_methods": {"the_level_lies": {"in the gap's lower half": "HSE06, DD-r²SCAN, HISS and r²SCAN"}, "the_lower_barrier_on_the_curves_is": {"the hole's": "HSE06, DD-r²SCAN, HISS and r²SCAN"}, "the_electron's_capture_is": {"inverted": "HSE06, DD-r²SCAN, HISS and r²SCAN"}, "the_hole's_capture_is": {"inverted": "HSE06, DD-r²SCAN and HISS", "not inverted": "r²SCAN"}, "range_of_λ_among_the_hybrids_as_percent_of_its_mean": 11}, "atoms_in_HSE06": {"orbital_that_takes_the_carrier": "By Löwdin's projections at x = 0.5 and one k-point, which can make like atoms differ, it has 53% on Tc1 (mostly d), 15% on O1 (mostly p) and 7% on O2 (mostly p), and 1% on the half of the atoms that is furthest from the defect.", "bonds_and_near_distances_that_change_most_Å_from_+2_to_+1": ["O7–Tc1 2.338 → 2.168", "O1–Tc1 1.807 → 1.967", "Zr2–O1 2.282 → 2.132", "Zr1–O1 2.277 → 2.169", "O5–Zr4 2.443 → 2.339", "Zr3–O2 2.263 → 2.162"], "columns": "atom | place at x = 0, in Å from the defect's middle | move to x = 1, in Å | moments at x = 0 and 1, in μB | Bader charges likewise", "nearest_atoms": ["Tc1 | 0.00 0.00 0.00 | -0.04 -0.06 0.04 | 0.79 1.58 | 2.60 2.43", "O1 | 1.06 1.30 -0.67 | 0.06 0.03 -0.04 | 0.03 0.10 | -1.04 -1.21", "O2 | 1.44 -1.14 0.26 | 0.09 0.00 0.00 | 0.06 0.08 | -1.10 -1.19", "O3 | -1.48 0.96 0.88 | -0.06 0.05 0.07 | 0.02 0.04 | -1.21 -1.27", "O4 | 0.67 0.56 1.78 | 0.03 0.04 -0.01 | 0.01 0.03 | -1.18 -1.22", "O5 | -0.62 -1.43 -1.25 | -0.03 -0.07 -0.10 | 0.04 0.05 | -1.21 -1.28", "O6 | -1.10 0.94 -1.58 | -0.01 -0.04 0.06 | -0.01 0.00 | -1.26 -1.27", "O7 | -1.14 -1.61 1.25 | 0.05 0.04 -0.05 | 0.01 0.02 | -1.33 -1.32", "Zr1 | 0.38 2.12 -2.67 | 0.02 -0.05 0.07 | 0.01 0.01 | 2.73 2.73", "Zr2 | 2.94 2.56 -0.39 | -0.07 -0.04 -0.01 | 0.00 0.01 | 2.73 2.74", "Zr3 | 2.88 -2.73 -0.47 | -0.02 0.04 0.02 | 0.00 0.01 | 2.75 2.74", "Zr4 | 0.43 -3.15 -2.63 | -0.01 0.01 0.00 | 0.00 0.00 | 2.73 2.73"]}, "curves_in_HSE06": {"columns": "x | Q in u½Å | the cell's energy in eV above its own minimum, of Tc_Zr(+2) | of Tc_Zr(+1). Brackets mark a point that the curve leaves out, as one charge's electrons are changing their state there or before it, and a dash one that wasn't obtained.", "points": ["-1.61 | -3.45 | 2.636 | (5.944)", "-1.23 | -2.64 | 1.430 | (4.192)", "-0.44 | -0.94 | 0.158 | 1.620", "0.00 | 0.00 | 0.000 | 0.756", "0.25 | 0.54 | 0.046 | 0.418", "0.50 | 1.07 | 0.178 | 0.183", "0.75 | 1.61 | 0.389 | 0.045", "1.00 | 2.14 | 0.673 | 0.000", "1.44 | 3.08 | 1.330 | 0.138", "1.91 | 4.10 | (1.936) | 0.604", "2.39 | 5.11 | – | 1.415", "2.86 | 6.12 | – | 2.628"]}, "host_crystal": {"primitive_cell_Å": ["5.1534 0.0000 -0.0098", "0.0000 5.2249 0.0000", "-0.8617 0.0000 5.2606"], "supercell_matrix": [[-1, -2, -1], [1, -2, 1], [-2, 1, 1]], "nearest_image_Å": 12.5, "means_over_directions_in_r²SCAN": {"optical_permittivity": 4.86, "static_permittivity": 20.1, "mean_longitudinal_optical_phonon_meV": 87}, "masses_of_one_band_and_valley_in_HSE06": {"electron": {"density_of_states": 3.1, "harmonic_mean": 1.4}, "hole": {"density_of_states": 3.3, "harmonic_mean": 2.6}}}, "run_times": ["HSE06 relaxation and search for lower electronic states in our DFT code, 3 runs (144 atoms): 28 to 33 s each on one H100.", "HSE06 in our DFT code: both charges' relaxations, the points of both curves, and the searches for lower electronic states (144 atoms): 255 s on one H100.", "HSE06 relaxation of the perfect supercell, and band edges in the primitive cell, in our DFT code (144 atoms): 16 s on one H200.", "HSE06 electron–phonon couplings with the band edges in our DFT code (144 atoms): 164 s on one H100.", "DD-r²SCAN in our DFT code: both charges' relaxations, the points of both curves, and the searches for lower electronic states (144 atoms): 326 s on one H100.", "DD-r²SCAN relaxation of the perfect supercell, and band edges in the primitive cell, in our DFT code (144 atoms): 24 s on one H200.", "HISS in our DFT code: both charges' relaxations, the points of both curves, and the searches for lower electronic states (144 atoms): 337 s on one H100.", "HISS relaxation of the perfect supercell, and band edges in the primitive cell, in our DFT code (144 atoms): 33 s on one H200.", "r²SCAN in our DFT code: both charges' relaxations, the points of both curves, and the searches for lower electronic states (144 atoms): 950 s on 32 vCPUs (AMD EPYC 9755).", "r²SCAN relaxation of the perfect supercell, and band edges in the primitive cell, in our DFT code (144 atoms): 12 s on 32 vCPUs (AMD EPYC)."]}